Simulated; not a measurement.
{"series": "Guests making the same hops into vacancies of amorphous Ta₅₀Si₂₀N₃₀, in which only the guest changes", "guest": "Al", "host": "amorphous Ta₅₀Si₂₀N₃₀", "what": "One Al atom on a site of Ta, hopping into a vacancy of that site's element beside it. A real glass needn't diffuse by vacancies, which can close up, above all when it's warm.", "method": "Plane-wave PAW DFT in our DFT code, in neutral cells at the host's own lattice, with a Gaussian smearing of 0.1 eV and no vibrational terms. r²SCAN relaxed the atoms to about 0.025 eV/Å, and ran climbing-image elastic bands to 0.06, at the one k-point (¼, ¼, ¼) and without the program's default test that a top has only one unstable direction. Its energies are single points with a search for lower electronic states, on a shifted 2×2×2 mesh, with a smooth cutoff centred on 510 eV, and are extrapolated to no smearing. PBEsol and RPBE have the same structures, scaled to the host's volume in that functional, with no relaxation or search of their own, so a very low barrier can come out negative. They start from r²SCAN's state, or for a foreign guest from V to Ni afresh, with a moment on it.", "search": "The learned potential PET-MAD-S 1.6 tried 24 random vacancies, each with up to three of its nearest like atoms. 23 stayed open at both ends of a hop with a barrier, and each took its easiest such hop. r²SCAN ran 12 of them for the host's own atom, and these are among those that it confirmed. So they aren't a fair sample of all its sites, and probably favour that atom over a guest. A guest starts from that atom's band. The potential also relaxed three bowed paths for it, and r²SCAN ran the lowest that went another way, if that was about as low. Other neighbours' hops, and the vacancy's way back round the guest, weren't tried.", "definitions": "The substitution energy is that of exchanging a host atom for the guest, with both elements as reservoirs. It and the binding count from any lower state to which the host relaxed once its atom was put back (host_settled_by_eV). A vacancy's formation energy is against its own element too. The binding is positive where the guest makes the vacancy cheaper to form. The barrier is the path's top over its start. The activation over the host's own atom is the guest's barrier, less that atom's on the same hop and less the binding. An element's reference is its crystal, relaxed in each functional: face-centred cubic Al; body-centred cubic Ta. A rate is (kT/h) exp(−barrier/kT), with that prefactor assumed, for a guest that is already at the start. It ignores the hop back, and so is no rate of diffusion. Neighbours lie within 0.45 Å of the sum of the two covalent radii. Charges and volumes are Bader's, and are null where the program warned of unstable basins at or beside the guest, and for Be, whose charges proved erratic. Moments are Hirshfeld's, and in a host that is otherwise no magnet a small one on the cell alone may be an artefact. atoms_near lists those within 3.6 Å of the guest, by their x, y and z from it in Å. band is at the one k-point, and gives each image's distance of the guest from its start in Å, and its energy in eV. Of the other bands, an unfinished one was usually stopped as too high, so its top is no saddle, and one to no well ends under 0.05 eV below its top. band's_warnings are the program's own codes. estimated_change_at_a_relaxed_volume_eV comes from the pressures and the bulk modulus, and isn't included in any value.", "lab_check": "This sort of host hasn't been checked. In metallic glasses, changes between guests in the main method's mean activation over the host's own atom missed those in measured activation energies of diffusion by 105% of their size.", "known_errors": "Sites differ, and one guest's barriers in one host scatter by a median 60% of their mean. A missed path leaves a barrier too high. Twice as many bowed paths from another seed moved 48 barriers by a mean of 0.000 eV (0.0% of their mean size). Going from the one k-point to the mesh moved 1309 barriers of voids and vacancies by a mean of 0.05 eV (5% of their mean size), and a 3×3×3 mesh then moved 16 voids' barriers by a mean of 0.02 eV (1% of their mean size). VASP's r²SCAN, on the same structures, differed from 23 barriers by a mean of 0.005 eV (0.5% of their mean size). The test of a top's order left 13 voids' barriers unchanged, 12 of them in metallic glasses. Three more, in trial cells of nitrides, gave no comparison, as the repeat found a lower start. No larger cell was tried.", "the_host": {"cells": "3 periodic cells with no surface, chosen from four or five for a low energy and no strong Bragg peak, though so small a cell can be partly ordered or demixed. Learned potentials quenched them from the melt (NEP89, under 1 GPa, at about 9, 30 and 100 K/ps), with springs to keep hot anions from pairing. The learned PET-MAD-S 1.6 annealed each briefly and kept whichever of 750 or more local disturbances, swaps of unlike atoms among them, lowered it, and r²SCAN relaxed it to about zero stress. Such a glass can still settle further, and a deposited film can be more porous, less pure or crystalline.", "atoms_in_a_cell": {"N": 33, "Si": 22, "Ta": 55}, "in_r²SCAN_without_spin": {"density_g_cm3": 12.28, "one_cell's_rough_bulk_modulus_GPa": 220, "states_at_the_Fermi_level_per_eV_and_atom": 0.37, "mean_Bader_charges_e": {"N": -1.72, "Si": -0.85, "Ta": 1.37}}}, "over_the_hops": {"on_Ta_sites": {"substitution_energy_eV": {"count": 4, "mean": {"r²SCAN": 0.86, "PBEsol": 0.87, "RPBE": 0.78}, "r²SCAN's_range": [0.5, 1.17], "r²SCAN's_standard_error": 0.14, "methods'_agreement_beyond_0.05_eV": {"on_each_member's_sign": {"agree": 4, "disagree": 0}, "on_each_pair's_order": {"agree": 5, "disagree": 0, "too_close_to_tell": 1}}}, "binding_to_the_vacancy_eV": {"count": 3, "mean": {"r²SCAN": 0.07, "PBEsol": 0.06, "RPBE": 0.1}, "r²SCAN's_range": [-0.05, 0.18], "r²SCAN's_standard_error": 0.07, "methods'_agreement_beyond_0.05_eV": {"on_each_member's_sign": {"agree": 2, "disagree": 0, "too_close_to_tell": 1}, "on_each_pair's_order": {"agree": 2, "disagree": 0, "too_close_to_tell": 1}}}, "barrier_eV": {"count": 4, "mean": {"r²SCAN": 0.62, "PBEsol": 0.53, "RPBE": 0.51}, "r²SCAN's_range": [0.09, 1.59], "r²SCAN's_standard_error": 0.33, "methods'_agreement_beyond_0.05_eV": {"on_each_member's_sign": {"agree": 3, "disagree": 0, "too_close_to_tell": 1}, "on_each_pair's_order": {"agree": 5, "disagree": 1}}}, "activation_over_the_host's_own_atom_eV": {"count": 3, "mean": {"r²SCAN": -1.58, "PBEsol": -1.56, "RPBE": -1.5}, "r²SCAN's_range": [-1.88, -1.15], "r²SCAN's_standard_error": 0.22, "methods'_agreement_beyond_0.05_eV": {"on_each_member's_sign": {"agree": 3, "disagree": 0}, "on_each_pair's_order": {"agree": 3, "disagree": 0}}}}}, "hops": [{"hop": 1, "cell": 1, "between_sites_of": "Ta", "barrier_eV": {"r²SCAN": 0.09, "PBEsol": 0.02, "RPBE": 0.03}, "end_over_start_eV": {"r²SCAN": -0.13, "PBEsol": -0.15, "RPBE": -0.1}, "substitution_energy_eV": {"r²SCAN": 0.9, "PBEsol": 0.9, "RPBE": 0.85}, "binding_to_the_vacancy_eV": {"r²SCAN": -0.05, "PBEsol": 0.02, "RPBE": 0.0}, "activation_over_the_host's_own_atom_eV": {"r²SCAN": -1.7, "PBEsol": -1.65, "RPBE": -1.58}, "barrier_of_the_host's_own_atom_eV": {"r²SCAN": 1.83, "PBEsol": 1.65, "RPBE": 1.61}, "vacancy's_formation_energy_with_no_guest_eV": {"r²SCAN": 1.97, "PBEsol": 2.22, "RPBE": 1.62}, "log10_of_the_hop's_rate_per_s": {"100 °C": {"r²SCAN": 11.7, "PBEsol": 12.6, "RPBE": 12.4, "spread": 0.9}, "400 °C": {"r²SCAN": 12.5, "PBEsol": 13.0, "RPBE": 12.9, "spread": 0.5}}, "in_r²SCAN": {"with_no_vacancy": {"distance_from_the_site_Å": 0.1, "neighbours": {"N": {"count": 2, "shortest_Å": 1.95, "mean_Å": 1.97}, "Si": {"count": 1, "shortest_Å": 2.55, "mean_Å": 2.55}, "Ta": {"count": 5, "shortest_Å": 2.79, "mean_Å": 2.9}}, "charge_e": 1.85, "volume_Å³": 6.7, "moment_μB": 0.0}, "at_the_start": {"neighbours": {"N": {"count": 2, "shortest_Å": 1.9, "mean_Å": 1.98}, "Si": {"count": 2, "shortest_Å": 2.68, "mean_Å": 2.72}, "Ta": {"count": 5, "shortest_Å": 2.96, "mean_Å": 3.09}}, "charge_e": 1.83, "volume_Å³": 8.4, "moment_μB": 0.0}, "at_the_top": {"neighbours": {"N": {"count": 1, "shortest_Å": 1.88, "mean_Å": 1.88}, "Si": {"count": 1, "shortest_Å": 2.76, "mean_Å": 2.76}, "Ta": {"count": 5, "shortest_Å": 2.85, "mean_Å": 3.08}}, "charge_e": 1.37, "volume_Å³": 10.9, "moment_μB": 0.0, "atoms_near": "N -1.49 1.03 -0.48; N 1.23 1.84 1.25; Si -2.00 -1.63 0.99; Si 2.57 -0.99 0.71; Ta 0.55 -2.79 0.21; Si -0.59 -0.64 2.82; Ta 2.56 1.44 -0.29; Ta 2.12 -1.04 -2.03; Ta -0.79 2.67 -1.58; Ta -2.26 2.09 1.19; Ta -3.50 0.13 -0.54; Ta -0.04 1.98 3.00"}, "moving_most_across_the_top": "the guest", "at_the_end": {"neighbours": {"N": {"count": 2, "shortest_Å": 1.92, "mean_Å": 2.05}, "Si": {"count": 1, "shortest_Å": 2.72, "mean_Å": 2.72}, "Ta": {"count": 7, "shortest_Å": 2.88, "mean_Å": 3.06}}, "charge_e": 1.54, "volume_Å³": 9.6, "moment_μB": 0.0}, "jump_Å": 2.2, "neighbours_left_behind": 6, "other_atoms_that_moved_over_1_Å": [], "band": [[0.0, 0.0], [0.5, 0.1], [0.9, 0.04], [1.2, -0.03], [-0.08], [1.9, -0.14], [2.2, -0.2]], "moved_with_spin": false, "rise_in_the_cell's_pressure_from_start_to_top_GPa": -0.1, "estimated_change_at_a_relaxed_volume_eV": {"barrier": 0.0}}}, {"hop": 2, "cell": 1, "between_sites_of": "Ta", "barrier_eV": {"r²SCAN": 0.35, "PBEsol": 0.44, "RPBE": 0.34}, "end_over_start_eV": {"r²SCAN": 0.27, "PBEsol": 0.26, "RPBE": 0.18}, "substitution_energy_eV": {"r²SCAN": 1.17, "PBEsol": 1.14, "RPBE": 1.0}, "binding_to_the_vacancy_eV": {"r²SCAN": 0.06, "PBEsol": 0.09, "RPBE": 0.05}, "activation_over_the_host's_own_atom_eV": {"r²SCAN": -1.88, "PBEsol": -1.83, "RPBE": -1.67}, "barrier_of_the_host's_own_atom_eV": {"r²SCAN": 2.17, "PBEsol": 2.18, "RPBE": 1.96}, "vacancy's_formation_energy_with_no_guest_eV": {"r²SCAN": 1.05, "PBEsol": 1.35, "RPBE": 0.87}, "log10_of_the_hop's_rate_per_s": {"100 °C": {"r²SCAN": 8.1, "PBEsol": 6.9, "RPBE": 8.3, "spread": 1.4}, "400 °C": {"r²SCAN": 10.5, "PBEsol": 9.8, "RPBE": 10.6, "spread": 0.8}}, "in_r²SCAN": {"with_no_vacancy": {"distance_from_the_site_Å": 0.3, "neighbours": {"N": {"count": 1, "shortest_Å": 1.95, "mean_Å": 1.95}, "Si": {"count": 2, "shortest_Å": 2.67, "mean_Å": 2.7}, "Ta": {"count": 8, "shortest_Å": 2.92, "mean_Å": 3.16}}, "charge_e": 1.43, "volume_Å³": 9.6, "moment_μB": 0.0}, "at_the_start": {"neighbours": {"N": {"count": 2, "shortest_Å": 2.09, "mean_Å": 2.15}, "Si": {"count": 2, "shortest_Å": 2.61, "mean_Å": 2.63}, "Ta": {"count": 3, "shortest_Å": 3.15, "mean_Å": 3.23}}, "charge_e": 1.82, "volume_Å³": 8.6, "moment_μB": 0.0}, "at_the_top": {"neighbours": {"N": {"count": 1, "shortest_Å": 1.87, "mean_Å": 1.87}, "Si": {"count": 3, "shortest_Å": 2.45, "mean_Å": 2.58}, "Ta": {"count": 2, "shortest_Å": 2.91, "mean_Å": 3.01}}, "charge_e": 1.82, "volume_Å³": 9.4, "moment_μB": 0.0, "atoms_near": "N 0.62 1.47 -0.98; Si -1.31 -1.07 1.77; Si 0.40 1.08 2.38; Si -0.04 -2.61 -0.45; Ta -0.22 2.85 0.55; Si -2.51 1.59 -0.03; Ta 1.21 0.50 -2.82; N 0.04 -1.20 -3.01; N 2.30 -1.63 2.07; Ta -2.56 -2.52 -0.02"}, "moving_most_across_the_top": "the guest", "at_the_end": {"neighbours": {"N": {"count": 1, "shortest_Å": 1.94, "mean_Å": 1.94}, "Si": {"count": 2, "shortest_Å": 2.5, "mean_Å": 2.52}, "Ta": {"count": 3, "shortest_Å": 2.97, "mean_Å": 3.04}}, "charge_e": 1.79, "volume_Å³": 8.2, "moment_μB": 0.0}, "jump_Å": 2.23, "neighbours_left_behind": 3, "other_atoms_that_moved_over_1_Å": [], "band": [[0.0, 0.0], [0.2, 0.02], [0.5, 0.1], [0.8, 0.21], [1.3, 0.28], [1.5, 0.26], [1.9, 0.19], [2.2, 0.16]], "moved_with_spin": false, "rise_in_the_cell's_pressure_from_start_to_top_GPa": 0.58, "estimated_change_at_a_relaxed_volume_eV": {"barrier": 0.0}}}, {"hop": 3, "cell": 2, "between_sites_of": "Ta", "doubts": ["Some of these results are doubtful; see the notes after them."], "barrier_eV": {"r²SCAN": 0.43, "PBEsol": 0.33, "RPBE": 0.3}, "end_over_start_eV": {"r²SCAN": 0.44, "PBEsol": 0.34, "RPBE": 0.31}, "substitution_energy_eV": {"r²SCAN": 0.88, "PBEsol": 0.93, "RPBE": 0.86}, "binding_to_the_vacancy_eV": {"r²SCAN": 0.18, "PBEsol": 0.08, "RPBE": 0.24}, "activation_over_the_host's_own_atom_eV": {"r²SCAN": -1.15, "PBEsol": -1.21, "RPBE": -1.24}, "barrier_of_the_host's_own_atom_eV": {"r²SCAN": 1.39, "PBEsol": 1.46, "RPBE": 1.3}, "vacancy's_formation_energy_with_no_guest_eV": {"r²SCAN": 1.2, "PBEsol": 1.54, "RPBE": 0.99}, "log10_of_the_hop's_rate_per_s": {"100 °C": {"r²SCAN": 7.1, "PBEsol": 8.4, "RPBE": 8.9, "spread": 1.8}, "400 °C": {"r²SCAN": 9.9, "PBEsol": 10.7, "RPBE": 10.9, "spread": 1.0}}, "host_settled_by_eV": {"r²SCAN": 0.08}, "in_r²SCAN": {"with_no_vacancy": {"distance_from_the_site_Å": 0.1, "neighbours": {"N": {"count": 2, "shortest_Å": 1.96, "mean_Å": 2.07}, "Si": {"count": 2, "shortest_Å": 2.44, "mean_Å": 2.48}, "Ta": {"count": 6, "shortest_Å": 2.69, "mean_Å": 3.03}}, "charge_e": 2.22, "volume_Å³": 4.8, "moment_μB": 0.0}, "at_the_start": {"neighbours": {"N": {"count": 2, "shortest_Å": 1.94, "mean_Å": 2.01}, "Si": {"count": 3, "shortest_Å": 2.48, "mean_Å": 2.55}, "Ta": {"count": 3, "shortest_Å": 3.04, "mean_Å": 3.14}}, "charge_e": 2.19, "volume_Å³": 5.9, "moment_μB": 0.0, "atoms_near": "N 0.64 -1.73 -0.59; N -1.00 1.69 0.71; Si 0.63 -0.29 2.38; Si -0.03 1.10 -2.27; Si -1.90 -0.32 -1.83; N 2.59 0.35 -0.67; Ta -2.85 0.80 0.67; Ta 2.61 1.15 1.21; Ta 2.47 -1.47 -1.61; N 1.78 2.88 0.33; Ta -0.65 -2.73 -2.03; Ta 0.29 2.90 1.94; Ta 2.19 2.18 -1.65"}, "at_the_top": {"neighbours": {"N": {"count": 1, "shortest_Å": 1.89, "mean_Å": 1.89}, "Si": {"count": 3, "shortest_Å": 2.62, "mean_Å": 2.67}, "Ta": {"count": 3, "shortest_Å": 2.94, "mean_Å": 3.0}}, "charge_e": 1.7, "volume_Å³": 9.1, "moment_μB": 0.0, "atoms_near": "N 1.44 -0.44 -1.14; N -1.21 -1.75 -1.08; Si 1.51 1.15 1.80; Si 0.80 -1.42 2.09; Si -1.00 1.06 -2.34; Ta -1.99 2.15 0.17; Ta 0.20 -1.37 -2.63; Ta 2.28 -2.06 -0.12; N -3.10 0.17 0.19; N -0.33 3.15 0.62; Ta -2.83 -1.93 0.14"}, "moving_most_across_the_top": "the guest", "at_the_end": {"neighbours": {"N": {"count": 2, "shortest_Å": 1.9, "mean_Å": 2.04}, "Si": {"count": 3, "shortest_Å": 2.64, "mean_Å": 2.7}, "Ta": {"count": 4, "shortest_Å": 2.91, "mean_Å": 3.06}}, "charge_e": 1.74, "volume_Å³": 8.8, "moment_μB": 0.0}, "jump_Å": 1.83, "neighbours_left_behind": 4, "other_atoms_that_moved_over_1_Å": [], "band": [[0.0, 0.0], [0.0, 0.04], [0.1, 0.09], [0.6, 0.33], [1.1, 0.55], [1.7, 0.6], [1.8, 0.59]], "moved_with_spin": false, "rise_in_the_cell's_pressure_from_start_to_top_GPa": 0.5, "estimated_change_at_a_relaxed_volume_eV": {"barrier": 0.0}}, "notes_on_the_results": {"doubts": ["The end lies under 0.05 eV below the top, on the band or in the single points, so the guest may fall straight back."]}}, {"hop": 4, "cell": 3, "between_sites_of": "Ta", "no_binding": "Beside the vacancy the guest led to an arrangement that is lower for the host's own atom too, and that gain would count as binding.", "doubts": ["Some of these results are doubtful; see the notes after them."], "barrier_eV": {"r²SCAN": 1.59, "PBEsol": 1.32}, "end_over_start_eV": {"r²SCAN": 1.47, "PBEsol": 1.03, "RPBE": 1.24}, "substitution_energy_eV": {"r²SCAN": 0.5, "PBEsol": 0.52, "RPBE": 0.4}, "barrier_of_the_host's_own_atom_eV": {"r²SCAN": 1.68, "PBEsol": 1.61, "RPBE": 1.57}, "log10_of_the_hop's_rate_per_s": {"100 °C": {"r²SCAN": -8.6, "PBEsol": -5.0, "RPBE": -5.7, "spread": 3.6}, "400 °C": {"r²SCAN": 1.2, "PBEsol": 3.2, "RPBE": 2.8, "spread": 2.0}}, "in_r²SCAN": {"with_no_vacancy": {"distance_from_the_site_Å": 0.4, "neighbours": {"N": {"count": 2, "shortest_Å": 1.97, "mean_Å": 2.0}, "Si": {"count": 1, "shortest_Å": 2.57, "mean_Å": 2.57}, "Ta": {"count": 5, "shortest_Å": 2.8, "mean_Å": 2.9}}, "charge_e": 1.59, "volume_Å³": 8.5, "moment_μB": 0.0}, "at_the_start": {"neighbours": {"N": {"count": 2, "shortest_Å": 1.9, "mean_Å": 1.9}, "Si": {"count": 2, "shortest_Å": 2.67, "mean_Å": 2.71}, "Ta": {"count": 4, "shortest_Å": 2.92, "mean_Å": 3.13}}, "charge_e": 2.02, "volume_Å³": 6.5, "moment_μB": 0.0}, "at_the_top": {"neighbours": {"N": {"count": 2, "shortest_Å": 1.93, "mean_Å": 2.01}, "Si": {"count": 3, "shortest_Å": 2.52, "mean_Å": 2.62}, "Ta": {"count": 5, "shortest_Å": 2.81, "mean_Å": 2.99}}, "charge_e": 2.05, "volume_Å³": 6.5, "moment_μB": 0.0, "atoms_near": "N 0.54 0.60 1.75; N 0.91 1.78 -0.59; Si -2.20 1.22 0.14; Si -0.56 -2.51 -0.01; Si 0.09 -1.65 -2.20; Ta 0.01 2.54 1.20; Ta 1.50 0.74 -2.32; Ta -1.77 0.20 -2.35; Ta 0.18 -0.93 2.97; Ta -2.96 -1.26 0.13; N 2.56 -0.82 -1.78; N -0.30 1.54 -2.92"}, "moving_most_across_the_top": "N, 1.9 Å from the guest", "at_the_end": {"neighbours": {"N": {"count": 2, "shortest_Å": 1.96, "mean_Å": 2.0}, "Si": {"count": 2, "shortest_Å": 2.48, "mean_Å": 2.53}, "Ta": {"count": 6, "shortest_Å": 2.94, "mean_Å": 3.07}}, "charge_e": 2.01, "volume_Å³": 7.0, "moment_μB": 0.0}, "jump_Å": 2.4, "neighbours_left_behind": 4, "other_atoms_that_moved_over_1_Å": ["N 1.4"], "band": [[0.0, 0.0], [0.4, 0.28], [0.9, 0.75], [1.5, 1.17], [1.9, 1.28], [2.1, 1.23], [2.1, 1.55], [2.2, 1.73], [2.3, 1.66], [2.4, 1.63]], "moved_with_spin": false, "rise_in_the_cell's_pressure_from_start_to_top_GPa": 0.62, "estimated_change_at_a_relaxed_volume_eV": {"barrier": 0.01}}, "notes_on_the_results": {"doubts": ["At the start, a host atom lies over 1 Å from its place in the hop of the host's own atom."]}}], "run_times": ["r²SCAN relaxations and elastic bands in our DFT code, for a hop into a vacancy, 8 runs (109 atoms): 32 to 84 s each on one H200.", "searches for lower electronic states, and single points in r²SCAN, PBEsol and RPBE, in our DFT code, 13 runs (109 to 110 atoms): 40 to 133 s each on one H200.", "a search for paths on the learned potential PET-MAD-S 1.6, 4 runs (109 atoms): 551 to 640 s each on 4 vCPUs (AMD EPYC).", "r²SCAN relaxations in our DFT code, of a guest on the host's site, 4 runs (110 atoms): 227 to 370 s each on 8 vCPUs (AMD EPYC).", "searches for lower electronic states, and single points in r²SCAN, PBEsol and RPBE, in our DFT code, 3 runs (109 to 110 atoms): 41 to 115 s each on one H100.", "r²SCAN relaxation of an element's crystal in our DFT code, 2 runs (1 atoms): 6 to 11 s each on 8 vCPUs (AMD EPYC).", "PBEsol relaxation of an element's crystal in our DFT code, 2 runs (1 atoms): 5 to 8 s each on 8 vCPUs (AMD EPYC).", "RPBE relaxation of an element's crystal in our DFT code, 2 runs (1 atoms): 6 to 9 s each on 8 vCPUs (AMD EPYC)."]}